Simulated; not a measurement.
{"property": "binding energies and charge levels of a defect pair", "host": "monoclinic ZrO₂", "formula": "ZrO2", "space_group": "P2_1/c", "defect": "Sc on a site of Zr next to an interstitial F", "symbol": "Sc_Zr–F_i", "method": "The defects' values and the gaps are calculated by DFT, and not measured. The main ones are the hybrid HSE06's, with PBE0's and r²SCAN's beside them where those were obtained. The program is the DFT code, a plane-wave PAW code, at 420 eV, with one mean-value k-point in each supercell. In every functional the cell is held at r²SCAN's lattice, and the host's sites and the distances between them are r²SCAN's. At each charge r²SCAN relaxed many starts in the small cell (sites, bonds made or broken, spins and random moves), and the best of those in the main cell. HSE06 then relaxed the best few at the charges that might be stable, with further starts where a carrier might settle on one atom. PBE0, whose gap is wider, relaxed HSE06's lowest states again. Charged cells have Kumagai and Oba's correction (Phys. Rev. B 89, 195205), by our own code, with the static permittivity. Band edges are the perfect crystal's in the same functional, a hybrid's from a coarse mesh plus r²SCAN's change to a fine one, and they aren't shifted to the measured gap. As a check of the size, r²SCAN's lowest structures were relaxed again in the large cell. There is no spin–orbit coupling, dispersion term or vibrational energy. Each run's spin is collinear and fixed. Open shells with no net spin were tried only on dangling bonds in a covalent crystal, or where some moments had turned over by themselves. Holes on separate anions were mostly tried only with parallel spins, so their net spin is undecided.", "known_error": "Against 60 measured levels of pairs, most of them in Si and none a deep one in an oxide, this method's HSE06 missed by 0.09 eV on average and by at most 0.42, so close levels or spins may be in the wrong order, and 14 of the 60 came out metastable or at or beyond a band's edge. Against 18 measured binding energies HSE06 missed by 0.21 eV on average and by at most 0.74, nearly always binding too strongly. Other functionals' values weren't checked against measurements. Levels in wide-gap oxides and nitrides are probably less sure, since they move with the share of exact exchange. The large cell moved about 95% of r²SCAN's levels and bindings by 0.09 eV or less, though it tends to move a layered host's further. Searching 61 defects again, with three times the random moves, found a lower state in HSE06 for 5 of them, by 0.2 to 0.5 eV, and at 7 of 183 stable charges.", "definitions": "The two parts are nearest neighbours of their kinds of site, and an interstitial lies beside its partner or on an atom beside it. A binding energy is the separate parts' energy less the pair's, so it's positive where they attract. At a fixed charge the parts share it in the cheapest way that their counted states allow, which may leave a hole (h⁺) or an electron (e⁻) to the crystal. At a given Fermi level each has its own stable charge, and electrons come and go at that level. A neutral defect is the lowest of its neutral state and its charged ones with their carriers given to the crystal, at the band's edge or self-trapped. Each charge has the lowest sites, shape and spin that were found for it, so a level may join states on unlike sites. Levels are thermodynamic. Stable charges, structures and unlabelled values are HSE06's. A level at or just beyond an edge is of a localised state, and may lie inside the real gap, above all where HSE06's is too narrow. Another functional's values are for the same charges, from its own valence band, and may lie outside its own gap. They're left out where no such state was obtained in it, or its lowest isn't counted. A state isn't counted if a carrier has over 30% of its weight spread on the far half of the atoms, so shallow, hydrogen-like levels are missing, and such a donor or acceptor shows as charged across the gap. Nor is one in which the host breaks down at an extreme charge, by joining its anions with more holes than the parts bring or by further atoms leaving their sites, though most that have a milder charge's shape do count, as do most pairs with v_O at +2. Such states weren't searched in full. A state's energy is its cell's less the perfect cell's, with its electrons exchanged at the valence band's top and no reservoir for its atoms. Its nearest atoms are in Å from its middle. An atom's moment is the spin in its share of the cell, which can be a neighbour's dangling bond's. A small v is a vacancy.", "notes_with_values_in_HSE06_unless_they_name_another_method": ["Some of these results are doubtful; see the notes after them."], "band_gap_eV": {"HSE06": 5.21, "PBE0": 5.97, "r2SCAN": 4.16}, "binding_energies": {"at_fixed_charge": [{"reaction": "Sc_Zr(0) + F_i(0) → Sc_Zr–F_i(0)", "doubt": "Undecided, since in HSE06 it would move by -0.3 eV with the rearranged states that aren't counted.", "binding_eV": {"HSE06": 0.98, "PBE0": 0.97, "r2SCAN": 0.41, "r2SCAN_in_the_large_cell": 0.43}}, {"reaction": "Sc_Zr(-1) + F_i(-1) → Sc_Zr–F_i(-2)", "binding_eV": {"HSE06": -0.08, "PBE0": -0.08, "r2SCAN": -0.08, "r2SCAN_in_the_large_cell": -0.08}}], "by_fermi_level_in_HSE06": [{"fermi_level": "the host's own trapped hole's", "reaction": "Sc_Zr(+1) + F_i(+1) + 2 e⁻ → Sc_Zr–F_i(0)", "doubt": "Undecided, since in HSE06 it would move by +1.1 eV with the rearranged states that aren't counted.", "binding_eV": {"HSE06": 0.47}}, {"fermi_level": "mid-gap", "reaction": "Sc_Zr(-1) + F_i(-1) → Sc_Zr–F_i(-2)", "binding_eV": {"HSE06": -0.08}}, {"fermi_level": "the conduction band's bottom", "reaction": "Sc_Zr(-1) + F_i(-1) → Sc_Zr–F_i(-2)", "binding_eV": {"HSE06": -0.08}}], "between_neutral_defects_in_HSE06": {"binding_eV": {"HSE06": 0.98}, "with_their_carriers_in_the_crystal": []}}, "stable_charges_in_HSE06": [0, -2], "charge_transition_levels": [{"transition": "(0/-2)", "above_valence_band_eV": {"HSE06": 1.48, "PBE0": 1.86, "r2SCAN": 0.61, "r2SCAN_in_the_large_cell": 0.62}, "below_conduction_band_in_HSE06_eV": 3.73}], "levels_of_metastable_charges_between": [{"transition": "(0/-1)", "above_valence_band_eV": {"HSE06": 1.49, "PBE0": 1.86, "r2SCAN": 0.35, "r2SCAN_in_the_large_cell": 0.36}, "below_conduction_band_in_HSE06_eV": 3.72}, {"transition": "(-1/-2)", "above_valence_band_eV": {"HSE06": 1.46, "PBE0": 1.85, "r2SCAN": 0.87, "r2SCAN_in_the_large_cell": 0.89}, "below_conduction_band_in_HSE06_eV": 3.75}], "parts_alone": {"Sc_Zr": {"stable_charges_in_HSE06": [1, 0, -1], "charge_transition_levels": [{"transition": "(+1/0)", "above_valence_band_eV": {"HSE06": 0.34, "PBE0": 0.73}, "below_conduction_band_in_HSE06_eV": 4.87}, {"transition": "(0/-1)", "above_valence_band_eV": {"HSE06": 0.58, "PBE0": 0.97, "r2SCAN": 0.08, "r2SCAN_in_the_large_cell": 0.07}, "below_conduction_band_in_HSE06_eV": 4.62}]}, "F_i": {"stable_charges_in_HSE06": [1, 0, -1], "charge_transition_levels": [{"transition": "(+1/0)", "above_valence_band_eV": {"HSE06": 0.52, "PBE0": 0.9, "r2SCAN": -0.06, "r2SCAN_in_the_large_cell": -0.05}, "below_conduction_band_in_HSE06_eV": 4.69}, {"transition": "(0/-1)", "above_valence_band_eV": {"HSE06": 1.3, "PBE0": 1.68, "r2SCAN": 0.65, "r2SCAN_in_the_large_cell": 0.66}, "below_conduction_band_in_HSE06_eV": 3.91}]}}, "states": [{"method": "HSE06", "charge": 0, "stable_for_fermi_levels_eV": [0.0, 1.48], "net_spin_μB": 0, "structure": "One O lies between the sites, with 1 O at 1.41 Å, 1 Sc at 2.11 Å and 1 Zr at 2.25 Å. One F lies 0.86 Å from a 4-fold site of O, with 3 Zr at 2.08 to 2.19 Å and 5 O at 2.16 to 2.65 Å. One Sc lies on a 7-fold site of Zr, with 7 O at 2.01 to 2.25 Å.", "energy_eV": {"HSE06": 1246.967}, "of_which_Kumagai_Oba_correction_eV": 0, "nearest_atoms": ["O 0.77 0.57 0.08", "F -1.27 0.74 0.76", "Sc 0.50 -1.31 -0.83", "O 2.09 0.17 -0.26", "O 1.77 -2.68 -1.56", "Zr -2.32 -0.91 1.49", "O -1.07 -2.26 0.23", "Zr 0.22 1.81 1.88", "O 1.35 -1.94 1.09", "Zr -1.80 1.42 -1.26", "O -0.27 0.24 -2.22", "O -0.64 -2.33 -2.44", "O -2.95 -0.19 -0.52", "O -1.03 2.97 0.13", "O -1.03 0.21 3.12", "O 1.84 0.63 2.31", "O -3.45 0.61 2.25", "O 1.78 2.58 -1.58", "O 1.32 3.32 1.12", "O -1.44 2.91 2.82"], "next_state_found": {"method": "HSE06", "higher_by_eV": {"HSE06": 0.71}, "net_spin_μB": 2, "structure": "One F lies between the sites, with 6 O at 2.11 to 2.71 Å and 3 Zr at 2.27 to 2.50 Å. One Sc lies on a 7-fold site of Zr, with 7 O at 2.09 to 2.27 Å. Those two atoms are 3.50 Å apart. Its largest moments, in μB, are 0.79 on O, 0.69 on O, 0.25 on O and 0.17 on F."}}, {"method": "HSE06", "charge": -1, "stable_for_fermi_levels_eV": null, "net_spin_μB": 1, "structure": "One F lies between the sites, with 5 O at 2.12 to 2.57 Å and 3 Zr at 2.25 to 2.41 Å. One Sc lies on a 7-fold site of Zr, with 7 O at 2.09 to 2.30 Å. Those two atoms are 3.16 Å apart. Its largest moments, in μB, are 0.72 on O and 0.19 on O.", "energy_eV": {"HSE06": 1248.457}, "of_which_Kumagai_Oba_correction_eV": 0.076}, {"method": "HSE06", "charge": -2, "stable_for_fermi_levels_eV": [1.48, 5.21], "net_spin_μB": 0, "structure": "One F lies between the sites, with 3 Zr at 2.18 to 2.44 Å and 6 O at 2.29 to 2.65 Å. One Sc lies on a 7-fold site of Zr, with 7 O at 2.05 to 2.41 Å. Those two atoms are 3.31 Å apart.", "energy_eV": {"HSE06": 1249.917}, "of_which_Kumagai_Oba_correction_eV": 0.288, "nearest_atoms": ["F -0.07 0.06 -1.65", "Sc 0.07 -0.06 1.65", "O -1.18 -1.42 2.55", "O -1.57 1.12 1.26", "O 1.63 -1.09 0.59", "O -0.97 -1.13 0.08", "Zr 0.90 0.00 -3.60", "O 0.79 1.49 3.03", "O 1.25 -1.08 3.28", "Zr 0.43 -2.08 -1.04", "O -0.13 -1.75 -3.13", "O 1.72 1.55 -2.30", "O 1.22 1.60 0.34", "O -1.31 2.12 -1.27", "Zr -2.23 0.39 -0.57", "O 2.14 -1.08 -2.03", "O -0.78 1.13 -3.97", "Zr 2.74 0.44 -0.62"], "next_state_found": {"method": "HSE06", "higher_by_eV": {"HSE06": 0.05}, "net_spin_μB": 0, "structure": "One F lies between the sites, with 3 Zr at 2.14 to 2.47 Å and 6 O at 2.27 to 2.62 Å. One Sc lies on a 7-fold site of Zr, with 7 O at 2.07 to 2.36 Å. Those two atoms are 3.54 Å apart."}}], "search": {"charges_tried": [-4, -3, -2, -1, 0, 1, 2], "r2SCAN_relaxations_in_the_small_cell": 549, "r2SCAN_relaxations_in_the_main_cell": 47, "HSE06_relaxations": 31}, "host_crystal": {"lattice": "relaxed in r²SCAN", "primitive_cell_Å": ["5.1540 0.0000 -0.0098", "0.0000 5.2256 0.0000", "-0.8618 0.0000 5.2606"], "atoms_Å": ["Zr 0.9036 0.2201 1.5249", "Zr 3.3885 5.0055 3.7259", "Zr 3.8195 2.8328 1.0956", "Zr 0.4727 2.3927 4.1552", "O -0.1904 3.8812 2.7459", "O 4.4826 1.3444 2.5049", "O 4.0516 1.2684 5.1352", "O 0.2405 3.9572 0.1156", "O 1.6574 0.8734 3.4432", "O 2.6348 4.3522 1.8076", "O 2.2039 3.4861 4.4379", "O 2.0883 1.7394 0.8129"], "static_permittivity_in_r2SCAN_xx_yy_zz": [22.5, 21.0, 16.8], "supercells": {"small": {"atoms": 72, "nearest_image_Å": 9.6}, "main": {"atoms": 144, "nearest_image_Å": 12.5, "matrix": [[-1, -2, -1], [1, -2, 1], [-2, 1, 1]], "k_point": [0.23, -0.23, 0.208]}, "large": {"atoms": 288, "nearest_image_Å": 16}}}, "notes_on_the_results": {"notes_with_values_in_HSE06_unless_they_name_another_method": ["Sc_Zr–F_i(0) is metastable: in r²SCAN the same atoms are 1.46 eV lower as another defect, which isn't counted and wasn't itself searched. There: One F lies 0.35 Å from a 3-fold site of O, with 2 Zr at 2.16 to 2.17 Å, 1 Sc at 2.34 Å and 5 O at 2.57 to 2.64 Å. One Sc lies on a 7-fold site of Zr, with 7 O at 2.08 to 2.32 Å and 1 F at 2.34 Å. One O lies 0.90 Å from a 3-fold site of O, with 1 O at 1.48 Å, 2 Zr at 2.18 to 2.80 Å and 1 Sc at 2.20 Å.", "Sc_Zr–F_i(0) has more of the host's atoms off their sites than at -2, so its further carriers may be held by the rearranged host as much as by the defect.", "In HSE06, for Fermi levels from 1.20 to 1.62 eV, the atoms of Sc_Zr–F_i are lowest at the charge +1, by up to 0.71 eV, with an atom on or near another's site. That is taken as another defect and isn't counted, so the charges that are given as stable there are only metastable. There: One O lies between the sites, with 1 O at 1.34 Å and 3 Zr at 2.19 to 2.78 Å. One F lies on a 4-fold site of O, with 3 Zr at 2.23 to 2.46 Å, 1 Sc at 2.33 Å and 6 O at 2.51 to 2.69 Å. One Sc lies on a 7-fold site of Zr, with 6 O at 2.00 to 2.19 Å and 1 F at 2.33 Å. Its largest moments, in μB, are 0.56 on O, 0.23 on O and 0.12 on O.", "In r²SCAN, at some Fermi levels, the atoms of Sc_Zr–F_i are lower as another defect of charge +2, which isn't counted. There: One O lies between the sites, with 2 O at 1.46 to 1.47 Å, 1 Sc at 2.22 Å and 1 Zr at 2.69 Å. One Sc lies 0.34 Å from a 7-fold site of Zr, with 7 O at 2.05 to 2.23 Å and 1 F at 2.38 Å. One F lies on a 3-fold site of O, with 2 Zr at 2.17 to 2.18 Å, 1 Sc at 2.38 Å and 6 O at 2.53 to 2.80 Å.", "Sc_Zr–F_i(+2) has a state in which atoms of the host have joined or left their sites to take the further holes, which isn't counted. It would lie under the less positive charges for a Fermi level below 1.52 eV.", "Sc_Zr(+1) has a state in which atoms of the host have joined or left their sites to take the further holes, which isn't counted. It would lie under the less positive charges for a Fermi level below 1.00 eV. The state that is given lies 1.08 eV above it.", "Sc_Zr(+2) has a state in which atoms of the host have joined or left their sites to take the further holes, which isn't counted. It would lie under the less positive charges for a Fermi level below 0.79 eV.", "F_i(+1) is metastable: in r²SCAN the same atoms are 1.61 eV lower as another defect, which isn't counted and wasn't itself searched. There: One F lies on a 3-fold site of O, with 3 Zr at 2.17 to 2.27 Å and 5 O at 2.39 to 2.73 Å. One O lies 0.77 Å from a 3-fold site of O, with 1 O at 1.47 Å and 3 Zr at 2.17 to 2.36 Å. Those two atoms are 2.39 Å apart.", "F_i(+1) is metastable: in HSE06 the same atoms are 0.39 eV lower as another defect, which isn't counted and wasn't itself searched. There: One O lies between the sites, with 3 O at 2.06 to 2.31 Å, 3 Zr at 2.28 to 2.73 Å and 1 F at 2.39 Å. One F lies on a 3-fold site of O, with 3 Zr at 2.18 to 2.28 Å and 5 O at 2.39 to 2.70 Å. Those two atoms are 2.39 Å apart. Its largest moments, in μB, are 1.18 on O, 0.43 on O, 0.29 on O and 0.10 on O.", "F_i(0) has more of the host's atoms off their sites than at -1, so its further carriers may be held by the rearranged host as much as by the defect.", "In r²SCAN, at some Fermi levels, the atoms of F_i are lower as another defect of charge +1, which isn't counted. There: One F lies on a 3-fold site of O, with 3 Zr at 2.17 to 2.27 Å and 5 O at 2.39 to 2.73 Å. One O lies 0.77 Å from a 3-fold site of O, with 1 O at 1.47 Å and 3 Zr at 2.17 to 2.36 Å. Those two atoms are 2.39 Å apart.", "In HSE06 the host traps a hole by itself, 0.17 eV from the band's edge, so a further one that a defect holds no more than 0.05 eV deeper isn't counted."]}, "run_times": ["search of many r²SCAN relaxations, four at a time, in the small cell, 10 runs (72 to 73 atoms): 722 to 4,016 s each on 16 vCPUs (AMD EPYC).", "r²SCAN relaxation, in the main cell, 48 runs: 39 to 453 s each on 8 vCPUs (AMD EPYC, Intel Xeon).", "HSE06 band edges, in the primitive cell (12 atoms): 15 s on 32 vCPUs (AMD EPYC).", "r²SCAN band edges, in the primitive cell, 2 runs (12 atoms): 4 to 33 s each on 32 vCPUs (AMD EPYC).", "HSE06 relaxation, in the main cell, 32 runs: 6 to 37 s each on one H100.", "HSE06 relaxation, in the main cell, which ended unfinished: 35 s on one H100.", "r²SCAN relaxation, in the large cell, 4 runs: 4 to 10 s each on one H100.", "PBE0 relaxation, in the main cell, 4 runs: 6 to 9 s each on one H100.", "PBE0 band edges, in the primitive cell (12 atoms): 13 s on 32 vCPUs (AMD EPYC)."]}